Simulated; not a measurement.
{"formula": "Ta3Al3C", "space_group": "Fd-3m", "property": "relaxed structure and formation energy", "method": {"name": "r²SCAN", "program": "dft", "known_error": "On alloys and other crystals with few anions or none in our tests, it missed measured formation enthalpies by 0.05 eV per atom and volumes by 1.5% on average. Its competing phases and elements may have used one too. Put on one zero, their energies agreed within 0.13 meV per atom in nine of ten, but about one magnetic run in fifty ended in another state."}, "notes": ["A learned potential took the relaxation's first steps, and DFT finished it. No distortion of lower symmetry was looked for, except any that an order of spins or orbitals brings, so the crystal may be unstable against one.", "The values with spin–orbit coupling rest on a further run, with no atom moved. All the others leave it out.", "The hull is built from a list of measured and predicted phases of these elements, in the same method. Most of those were relaxed by a learned potential and then loosely by DFT, which in a few left the potential's cell as it was.", "In our tests the cohesive energies of 22 transition metals missed by 0.4 eV per atom on average, and a compound carries its elements' errors in proportion.", "The states at the Fermi level are averaged over about 0.1 eV.", "A label such as Al1 counts that element's sites, in the structure's order.", "The formation energy is relative to bcc Ta, fcc Al and graphite.", "Our list of phases has no other structure of this formula, so none was compared."], "structure": {"origin_choice": 2, "cell": {"a": 11.737}, "sites": [["Ta", "48f", 0.4351, 0.125, 0.125], ["Al", "16c", 0, 0, 0], ["Al", "32e", 0.2123, 0.2123, 0.2123], ["C", "16d", 0.5, 0.5, 0.5]], "relaxed_in": "r²SCAN", "before_relaxation": {"source": "a calculated one from the Alexandria database", "space_group": "Fd-3m", "origin_choice": 2, "cell": {"a": 11.804}, "sites": [["Ta", "48f", 0.4353, 0.125, 0.125], ["Al", "16c", 0, 0, 0], ["Al", "32e", 0.2126, 0.2126, 0.2126], ["C", "16d", 0.5, 0.5, 0.5]]}}, "values": {"formation_energy_eV_per_atom": -0.461, "energy_above_hull_meV_per_atom": 49, "cohesive_energy_eV_per_atom": 6.5, "band_gap_eV": 0.0, "states_at_fermi_level_per_eV_per_atom": 0.39, "unenhanced_sommerfeld_coefficient_mJ_per_K2_per_mol_of_atoms": 0.93, "density_g_per_cm3": 10.45, "volume_Å3_per_atom": 14.43, "magnetic_order": "none", "formation_energy_with_spin_orbit_eV_per_atom": -0.463, "band_gap_with_spin_orbit_eV": 0.0, "states_at_fermi_level_with_spin_orbit_per_eV_per_atom": 0.38, "dimensions_of_bonding": 3, "is_polar": false, "nearest_neighbours_Å": {"Ta–C": 2.21, "Al–Al": 2.57}, "neighbours": {"Ta": "2 C at 2.21 Å (140° apart), 6 Al (2 at 2.72, 2 at 2.99 and 2 at 3.00 Å) and 8 Ta (4 at 3.10 and 4 at 3.15 Å)", "Al1": "6 Al at 2.57 Å and 6 Ta at 3.00 Å [icosahedron]", "Al2": "6 Al (3 at 2.57 and 3 at 2.90 Å) and 6 Ta (3 at 2.72 and 3 at 2.99 Å)", "C": "6 Ta at 2.21 Å [CTa₆ octahedron]"}, "lowest_mixture_of_other_formulas": [{"formula": "TaAl3", "space_group": "I4/mmm", "share_of_atoms": 0.571, "formation_energy_eV_per_atom": -0.369, "structure_is_from": "the Materials Project"}, {"formula": "Ta2C", "space_group": "P-3m1", "share_of_atoms": 0.429, "formation_energy_eV_per_atom": -0.698, "structure_is_from": "the Materials Project"}], "energy_above_that_mixture_meV_per_atom": 49}, "notes_on_the_results": {"notes": ["No lower state came from starting with parallel spins."]}, "run_times": {"relaxation_and_ground_state": ["The learned potential PET-MAD, first guess at the structure, which DFT may not use (28 atoms): 10 s on 4 vCPUs (Intel Xeon).", "r²SCAN single point, 3 runs (28 atoms): from 12 s (5×5×5 k-mesh, light settings) to 20 s (6×6×6 k-mesh) on 4 vCPUs (AMD EPYC), summing to 48 s.", "r²SCAN single point, 2 runs (28 atoms, 5×5×5 k-mesh, spin-polarised, light settings): 8 to 11 s each on 16 vCPUs (AMD EPYC).", "r²SCAN relaxation (28 atoms, 5×5×5 k-mesh, 5 steps): 10 s on 16 vCPUs (AMD EPYC).", "r²SCAN single point with band energies (28 atoms, 5×5×5 k-mesh, bands at 29 k-points): 16 s on 16 vCPUs (AMD EPYC).", "r²SCAN single point with density of states (28 atoms, 4×4×4 k-mesh, 8×8×8 k-mesh for the density of states): 9 s on 16 vCPUs (AMD EPYC).", "r²SCAN+SOC single point with density of states (28 atoms, 4×4×4 k-mesh, 8×8×8 k-mesh for the density of states): 27 s on 16 vCPUs (AMD EPYC).", "Together these used 25 vCPU-minutes."]}}